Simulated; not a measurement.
{"formula": "EuTl3", "space_group": "Pm-3m", "property": "optical response and colour of a metal", "method": {"name": "r²SCAN", "program": "dft", "known_error": "In our tests on 21 metals, its reflectance near 633 nm missed the measured one by 4 percentage points in the median, but by 19 to 28 in copper, TiN and AuAl₂, and in an earlier test by 38 in VN."}, "notes": ["The spectrum is that of independent particles, without local fields or spin–orbit coupling. The free electrons' damping isn't calculated, but taken as 0.1 eV. The transitions between bands are smeared by 0.1 eV, and their lifetimes, which would smooth peaks and dips, are left out.", "A reflectance is a flat surface's at normal incidence, and the colour is that of its mirror reflection in daylight. They and ε are means over polarisations. The film is free-standing and has that mean ε, and the sunlight is AM1.5G. The sphere is far smaller than the wavelength, and a value for a range is a mean over photon energy.", "These are the figures of the magnetic order that is given, and can change much with that order. The plasma energy and colour can be far off if the moments are false. r²SCAN misplaces the f levels of Eu, so the transitions from or to them are unreliable.", "The lowest plasmon is taken as the first energy at which ε₁ rises through zero with an ε₂ under 2, or under 5 if that zero is sharp. The strongest peak of energy loss can lie far higher. Over 8 eV ε₁ often grazes zero, so the plasmon can be many eV wide, and another zero could have counted. Its energy hasn't been tested against measurement.", "The remaining notes are on the crystal's structure and ground state.", "r²SCAN puts Eu's filled 4f levels too high, which narrows the gap of a compound of divalent Eu or closes it, and its volume can be 5% too small.", "r²SCAN can choose the wrong magnetic order in a metal."], "values": {"unscreened_plasma_energy_of_free_electrons_eV": 6.12, "lowest_plasmon_eV": 10.44, "interband_onset_eV": null, "reflectance_percent": {"450 nm": 71, "550 nm": 79, "633 nm": 81, "650 nm": 81}, "permittivity_at_633_nm": {"ε1": -20, "ε2": 12}, "interband_ε2": {"0.5 eV": 103, "0.75 eV": 78, "1 eV": 46, "1.25 eV": 30, "1.5 eV": 20, "2 eV": 11, "3 eV": 5.3, "5 eV": 4.5}, "plasmonic_quality_−ε1/ε2_at_633_nm": 1.7, "colour_CIELAB": {"L*": 91, "a*": -1, "b*": 6, "C*": 6}, "sunlight_absorbed_by_an_opaque_piece_percent": 19, "daylight_through_a_10_nm_film_percent": 32, "absorption_of_a_small_sphere_in_water_um2_per_um3": {"400 to 700 nm": 20, "700 to 1350 nm": 2.2}, "mean_interband_ε2_from_800_to_2500_nm": 52}, "structure": {"cell": {"a": 4.851}, "sites": [["Eu", "1a", 0, 0, 0], ["Tl", "3c", 0, 0.5, 0.5]], "relaxed_in": "r²SCAN", "starting_structure": "a calculated one from the Materials Project"}, "ground_state": {"method": "r²SCAN", "program": "dft", "energy_above_hull_meV_per_atom": 0, "magnetic_order": "antiferromagnetic"}, "notes_on_the_results": {"notes": ["With the transitions between bands, the lowest plasmon lies at 10.44 eV, where the mean ε₁ rises through zero and ε₂, with the free electrons' part, is 0.61.", "The mean ε₂ of the transitions between bands is already over 1 at 0.3 eV, the lowest energy that is looked at, so no onset is given. A clear window, in which it stays under 1 just above the plasmon, is looked for only where the plasmon lies under 5 eV.", "The absorption of a small sphere of it in water has no strong, clear peak between 0.5 and 5 eV, but rises to 97 μm² per μm³ by 5 eV. The sphere's plasmon needs ε₁ near −3.5 and a small ε₂."]}, "run_times": {"this_property": ["r²SCAN single point with independent-particle optics (8 atoms, 1,024 k-points, 87 empty bands, spin-polarised): 5.5 min on 16 vCPUs (AMD EPYC)."]}}